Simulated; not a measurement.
{"formula": "ErPd3S4", "space_group": "Pm-3n", "property": "Bader charges", "method": {"name": "r²SCAN, with Bader's analysis of the density", "program": "our DFT code", "known_error": "In our tests on ten compounds of lanthanides with 4f in the core, our DFT code's charge on the lanthanide was 0.03 to 0.08 e higher than VASP's, and no other element's differed by more."}, "notes": ["A Bader charge is not an oxidation state: in a salt it's usually smaller, and in an alloy it also counts how the atoms share the space.", "Our own script averages the atoms' charges, and gives any maximum of the density on a bond between two like atoms of a non-metal or metalloid to those atoms.", "Electrons between the atoms, as in an electride, count as an atom's unless the density has a maximum there.", "The remaining notes are on the crystal's structure and ground state.", "Er is calculated as trivalent, with its 4f electrons held in the core, so their moment and levels are left out. Its PAW file is pslibrary's, regenerated with an added f projector that was set by agreement with VASP."], "structure": {"cell": {"a": 6.651}, "sites": [["Er", "2a", 0, 0, 0], ["Pd", "6c", 0.25, 0, 0.5], ["S", "8e", 0.25, 0.25, 0.25]], "relaxed_in": "r²SCAN", "starting_structure": "a calculated one from the Materials Project"}, "values": {"mean_charges_e": {"Er": 2.03, "Pd": 0.3, "S": -0.73}, "mean_basin_volumes_Å3": {"Er": 14.9, "Pd": 17.9, "S": 19.6}}, "ground_state": {"method": "r²SCAN", "program": "our DFT code", "energy_above_hull_meV_per_atom": 18, "magnetic_order_without_4f_moments": "none"}, "run_times": {"this_property": ["Our DFT code, r²SCAN single point with Bader charges (16 atoms, 500 k-points): 36 s on 4 vCPUs (AMD EPYC)."]}}